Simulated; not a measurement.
{"formula": "C8H7BrO3", "space_group": "P2_1/c", "property": "relaxed structure and formation energy", "method": {"name": "r²SCAN+rVV10", "program": "dft", "known_error": "On molecular and organic crystals with hydrogen in our tests, none with a Hubbard U, it put 14 formation energies 0.1 eV per atom below their measured enthalpies, and made volumes 5% too small, on average. Its competing phases and elements may have used any of our builds. Put on one zero, their energies agreed within 0.13 meV per atom in nine of ten, but about one magnetic run in fifty ended in another state."}, "notes": ["The hull is built from a list of measured and predicted phases of these elements, in the same method. Most of those were relaxed by a learned potential and then loosely by DFT, which in a few left the potential's cell as it was.", "The formation energy leaves out zero-point energy, which matters with so much hydrogen.", "The cohesive energy is relative to free atoms, and not to free molecules.", "An organic compound can lie far above the hull and still keep, since its bonds change only over high barriers.", "The groups are judged by their atoms' distances, and leave out bonds to metals.", "A label such as C1 counts that element's sites, in the structure's order.", "The formation energy is relative to graphite, H₂ molecules, O₂ molecules and solid Br₂.", "Our list of phases has no other structure of this formula, so none was compared.", "In a crystal of molecules, the gap in r²SCAN+rVV10 was typically 35 to 45% narrower than by G₀W₀ in our tests."], "values": {"formation_energy_eV_per_atom": -0.326, "energy_above_hull_meV_per_atom": 240, "cohesive_energy_eV_per_atom": 4.96, "band_gap_eV": 3.01, "gap_is_direct": false, "least_direct_gap_eV": 3.02, "density_g_per_cm3": 1.97, "volume_Å3_per_atom": 10.26, "magnetic_order": "none", "covalent_groups_of_non_metals_per_formula_unit": {"C8H7BrO3": 1}, "dimensions_of_bonding": 0, "is_polar": false, "nearest_neighbours_Å": {"H–O": 0.99, "C–H": 1.08, "C–O": 1.23, "C–C": 1.38, "C–Br": 1.89}, "neighbours": {"C1, C2 and C7": "1 H at 1.08 Å and 2 C at 1.38 to 1.40 Å (C–C–C 120 to 121°)", "C3": "2 C at 1.39 and 1.40 Å (122° apart) and 1 Br at 1.89 Å", "C4": "3 C (2 at 1.40 and 1 at 1.48 Å)", "C5": "1 O at 1.34 Å and 2 C at 1.40 Å", "C6": "3 H at 1.09 Å and 1 O at 1.44 Å", "C8": "2 O at 1.23 and 1.32 Å (122° apart) and 1 C at 1.48 Å", "H1, H2, H3, H4, H5 and H7": "1 C at 1.08 to 1.09 Å", "H6": "1 O at 0.99 Å, facing 1 O at 1.62 Å (O–H···O 173°)", "O1": "2 C at 1.32 and 1.44 Å (116° apart)", "O2": "1 H at 0.99 Å and 1 C at 1.34 Å", "O3": "1 C at 1.23 Å", "Br": "1 C at 1.89 Å"}, "lowest_mixture_of_other_formulas": [{"formula": "(H3O)Br·2H2O", "space_group": "Cc", "share_of_atoms": 0.579, "formation_energy_eV_per_atom": -0.978, "structure_is_from": "the Materials Project"}, {"formula": "C", "share_of_atoms": 0.421}], "energy_above_that_mixture_meV_per_atom": 240}, "structure": {"cell": {"a": 10.555, "b": 6.234, "c": 12.008, "beta": 99.32}, "sites": [["C", "4e", 0.098, 0.2137, 0.0746], ["C", "4e", 0.1564, 0.1076, 0.5369], ["C", "4e", 0.1618, 0.0938, 0.1635], ["C", "4e", 0.2788, 0.0481, 0.5901], ["C", "4e", 0.286, 0.1473, 0.2167], ["C", "4e", 0.317, 0.5545, 0.4334], ["C", "4e", 0.3437, 0.1711, 0.6785], ["C", "4e", 0.34, 0.6469, 0.0538], ["H", "4e", 0.0018, 0.169, 0.0358], ["H", "4e", 0.1078, 0.0155, 0.4664], ["H", "4e", 0.2378, 0.0227, 0.8791], ["H", "4e", 0.3623, 0.0546, 0.9987], ["H", "4e", 0.3879, 0.6135, 0.3843], ["H", "4e", 0.4243, 0.0896, 0.3397], ["H", "4e", 0.4391, 0.1261, 0.7198], ["O", "4e", 0.2603, 0.7339, 0.4829], ["O", "4e", 0.3428, 0.0241, 0.3017], ["O", "4e", 0.4523, 0.6992, 0.0845], ["Br", "4e", 0.0793, 0.6457, 0.7164]], "relaxed_in": "r²SCAN+rVV10", "before_relaxation": {"source": "a measured one from the Crystallography Open Database", "space_group": "P2_1/c", "cell": {"a": 10.812, "b": 6.317, "c": 12.49, "beta": 100.16}, "sites": [["C", "4e", 0.1004, 0.2203, 0.0777], ["C", "4e", 0.1574, 0.1045, 0.5408], ["C", "4e", 0.1603, 0.1065, 0.1651], ["C", "4e", 0.2762, 0.0454, 0.5928], ["C", "4e", 0.282, 0.1609, 0.2177], ["C", "4e", 0.3166, 0.5661, 0.436], ["C", "4e", 0.3379, 0.1667, 0.6796], ["C", "4e", 0.3383, 0.643, 0.056], ["H", "4e", 0.0208, 0.1794, 0.0429], ["H", "4e", 0.1163, 0.0274, 0.4817], ["H", "4e", 0.2522, 0.0043, 0.8858], ["H", "4e", 0.3529, 0.0314, 0.9918], ["H", "4e", 0.3806, 0.6164, 0.398], ["H", "4e", 0.4053, 0.0872, 0.3276], ["H", "4e", 0.4191, 0.1296, 0.7123], ["O", "4e", 0.2621, 0.7443, 0.4853], ["O", "4e", 0.3365, 0.038, 0.3012], ["O", "4e", 0.4464, 0.6907, 0.0888], ["Br", "4e", 0.0793, 0.6262, 0.7157]]}}, "measured": ["Measured at an unlisted temperature: a = 10.812 Å, b = 6.317 Å, c = 12.490 Å and β = 100.16° (Huang et al., Acta Crystallographica E, 2011; COD 2228916). The relaxed volume is 7.1% smaller. In the measured cell, the relaxed fractional coordinates put every atom but H within 0.13 Å of its measured place, and every H within 0.24 Å. A measured place of H is often rough, above all where it was found with X-rays, which hardly see H and put it too near the atom that it is bonded to."], "notes_on_the_results": {"notes": ["DFT reaches this structure both by itself and after a learned potential has taken the relaxation's first steps. No distortion of lower symmetry was looked for, except any that an order of spins or orbitals brings, so the crystal may be unstable against one.", "Its volume ends 7% smaller than in the measured structure from which it began. The calculation leaves out thermal and zero-point expansion.", "The strongest bonds, judged by their lengths, form separate C₈H₇O₃Br groups, and the shortest contact between those is H–O at 1.62 Å. Between atoms other than H it is O–O at 2.60 Å.", "No moments survive from a start with parallel spins.", "The band gap is indirect, from Γ to a point near k = (0.3, 0.39, −0.18). The least direct gap lies at the zone-boundary point k = (0.5, 0, 0). Here k is in the reciprocal axes of the conventional cell."]}, "run_times": {"relaxation_and_ground_state": ["The learned potential PET-MAD, first guess at the structure, which DFT may not use (76 atoms): 45 s on 4 vCPUs (AMD EPYC).", "r²SCAN+rVV10 single point, 2 runs (76 atoms, 12 k-points, spin-polarised): 26 to 28 s each on 16 vCPUs (Intel Xeon).", "r²SCAN+rVV10 relaxation, 3 runs (76 atoms): from 34 s (54 k-points, 2 steps) to 2.0 min (12 k-points, 14 steps) on 16 vCPUs (Intel Xeon), summing to 3.3 min.", "r²SCAN+rVV10 single point with band energies, 3 runs (76 atoms, 12 k-points): from 23 s (bands at 26 k-points) to 55 s (bands at 62 k-points) on 16 vCPUs (Intel Xeon), summing to 1.8 min.", "Together these used 99 vCPU-minutes."]}}